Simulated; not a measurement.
{"material": "amorphous SiO₂/largely crystalline HfO₂ with an oxide layer of 75% Yb and 25% Ta", "family": "dipole layers between amorphous silica and largely crystalline hafnia", "design": {"dopant": "Yb", "codopant": "Ta", "share": 25}, "added_cations_1e14_per_cm2": {"Ta": 1.81, "Yb": 5.44}, "method": "Learned potentials made this structure. NEP89 quenched the two films, and PET-MAD relaxed them, and then, with every mass set to 25 u, melted the middle of the stack at 5000 K, held it at 3200 K for 4.5 ps, cooled it to 1400 K in 9 ps and then to 100 K, and relaxed it. r²SCAN in VASP at 420 eV (PAW, Γ point, dipole correction) then relaxed it for up to 12 steps, towards 0.12 eV/Å. Atoms tagged 0 stayed where the potentials put them, and those tagged 2 moved as one body. A threshold shift is the vacuum step of a blank, which is the same stack with a layer of HfO₂, less this stack's. The learned potential is poor for open 4f shells, so it melted Lu in place of Yb, and only the DFT relaxation tells the two apart. There Yb is trivalent, with its 4f electrons held in the core, so their levels are left out of the gap. Our DFT code has no PAW file of Eu, Gd or Yb with 4f in the core, so VASP calculated these cells. The undoped ones are our DFT code's.", "check_against_measurements": "This method missed its check: for six elements, differences between mean shifts were 0.32 V off, where 0.25 was allowed and predicting no change gives 0.44. That supports a large change's direction, and not its size. The other quantities are unchecked. No measured shift was compared for Yb.", "limits": "There is no silicon channel, gate metal or fixed charge, and the layer was put at the interface by hand. The potentials have no explicit long-range electrostatics. PET-MAD's energies favour large dipoles more than r²SCAN's do, so it probably exaggerates differences between layers. The slab's free faces can set its gap. The melt's height is fixed by an assumed volume for each oxide, which the added thickness mostly repeats.", "note": "This is one small glass. Its step scatters from glass to glass by 0.6 to 1.2 V, depending on the layer, so only the mean of many is a prediction. A state's shares are of its weight inside VASP's PAW spheres, and another division would give other shares.", "zero_of_the_shifts": "The blank only adds HfO₂ to HfO₂, which should shift nothing, yet its vacuum step lies 0.26 ± 0.05 V from that of the stack with no layer, for an unknown cause. So the zero of these shifts is unsure by about that much, and those from the blank were mostly more negative than the measured ones.", "threshold_shift_of_all_cells_V": {"mean": 0.003, "standard_error": 0.075, "cells": 128, "mean_from_the_stack_with_no_layer": 0.268}, "r2SCAN": {"vacuum_step_hafnia_less_silica_eV": 0.104, "slab_gap_eV": 3.881, "highest_filled_state_shares": {"O": 0.94, "Si": 0.0, "Hf": 0.06, "Ta": 0.0, "Yb": 0.0}, "lowest_empty_state_shares": {"O": 0.21, "Si": 0.05, "Hf": 0.06, "Ta": 0.54, "Yb": 0.13}, "threshold_shift_V": -1.566, "largest_force_left_eV_per_angstrom": 0.195, "dopants": {"Ta": {"effective_coordination_number": 5.22, "oxygen_bond_angstrom": 1.964, "share_of_its_oxygens_on_Si": 0.18, "share_of_its_oxygens_on_Hf": 0.64}, "Yb": {"effective_coordination_number": 4.95, "oxygen_bond_angstrom": 2.179, "share_of_its_oxygens_on_Si": 0.5, "share_of_its_oxygens_on_Hf": 0.46}}, "Si_O_Si_bridges": 44, "oxygens_on_one_Si": 9, "O_O_bonds": 0}, "structure_from_the_learned_potentials": {"cell_angstrom": [10.5, 10.5, 29.0], "elements": "O Si O O O O O O O O O O O Si Si Si O O Si Si O O O O Si Si O Si Si O Si O Si O O O O Si O Si Si O O O Si O O O O O Si O O O O O O O Si O Si O Si O O Si Si Si Si O O O Hf O O Hf Hf O O O O O O O O O O O O Hf O O O Hf O Hf O O O O O O Hf O Hf O O Hf Hf Hf O O Hf O O O Hf Hf O O O O Hf O Hf Hf O Hf O Hf O Hf O O Hf Hf O O O Hf O O O Hf Ta O Yb O O O O Yb Yb O Ta Yb Yb O Yb O O O O O O O", "tags": "0110011100010000110011011111000110010011100000101001011000011110001100111112112222211121222111121121222111221121222211221121212211222112221112121111111111111111111111", "positions_angstrom": [[9.02, 7.674, 5.962], [7.466, 8.161, 12.217], [3.669, 7.886, 10.249], [6.569, 7.898, 8.572], [5.704, 0.952, 7.613], [3.725, 8.237, 12.881], [7.65, 6.35, 11.988], [2.648, 1.593, 9.742], [7.184, 9.766, 6.024], [5.627, 4.313, 5.396], [6.888, 3.154, 7.28], [9.38, 2.217, 11.468], [9.786, 10.264, 5.921], [10.114, 6.482, 6.3], [3.222, 9.884, 6.242], [6.782, 3.162, 5.652], [7.807, 8.027, 13.8], [0.598, 4.592, 15.089], [4.653, 4.762, 6.661], [9.652, 3.538, 5.936], [5.64, 5.889, 10.212], [1.103, 7.314, 10.702], [3.261, 10.345, 7.794], [5.712, 2.69, 9.658], [6.195, 5.645, 11.718], [2.146, 7.897, 9.638], [1.785, 9.515, 9.699], [9.629, 4.371, 14.306], [9.175, 4.836, 8.558], [6.327, 1.685, 5.162], [5.993, 0.391, 6.09], [6.96, 10.238, 9.775], [4.454, 8.562, 11.46], [0.166, 2.249, 5.795], [3.303, 5.57, 6.237], [10.027, 4.561, 12.626], [5.41, 5.811, 7.627], [2.508, 6.942, 6.654], [4.744, 10.152, 11.248], [5.519, 2.827, 11.25], [7.716, 8.885, 9.272], [2.224, 7.022, 8.246], [3.272, 8.268, 6.162], [9.987, 6.098, 7.892], [8.67, 9.215, 6.452], [1.891, 0.118, 5.62], [8.427, 8.246, 10.679], [4.352, 3.371, 7.498], [6.395, 1.567, 11.827], [10.084, 5.055, 5.49], [0.534, 0.724, 6.324], [9.834, 4.558, 10.079], [1.067, 7.062, 5.942], [6.376, 4.041, 11.843], [7.329, 9.892, 12.298], [8.748, 9.251, 8.074], [8.274, 3.358, 5.08], [9.363, 3.619, 7.52], [5.638, 2.512, 8.086], [3.966, 2.756, 11.658], [6.321, 0.069, 11.221], [5.068, 5.942, 12.834], [10.278, 3.488, 11.338], [4.597, 10.316, 5.522], [0.81, 0.624, 7.954], [6.348, 6.304, 8.827], [2.512, 2.044, 11.323], [4.128, 6.845, 13.786], [2.168, 0.381, 8.843], [7.698, 5.417, 8.822], [5.953, 8.0, 11.582], [1.376, 3.232, 11.301], [1.892, 5.092, 19.703], [5.924, 0.049, 18.914], [6.715, 5.488, 19.483], [1.945, 0.846, 23.487], [0.538, 8.173, 18.053], [6.109, 5.356, 16.864], [3.694, 7.245, 23.919], [3.694, 10.052, 23.859], [7.192, 10.054, 23.867], [7.196, 1.995, 23.918], [3.694, 4.802, 23.864], [1.017, 6.765, 19.421], [7.196, 2.668, 20.209], [4.927, 7.061, 15.17], [8.934, 4.849, 21.911], [2.078, 9.481, 18.237], [8.943, 7.57, 22.103], [8.943, 0.848, 23.489], [5.443, 10.097, 21.906], [6.934, 8.324, 20.16], [3.5, 3.094, 20.366], [5.287, 1.673, 20.007], [3.764, 5.683, 19.066], [1.944, 6.096, 23.492], [8.142, 0.454, 15.176], [0.127, 0.861, 19.974], [8.933, 10.097, 21.905], [6.761, 2.665, 16.405], [7.192, 4.804, 23.873], [5.443, 4.848, 21.91], [5.445, 0.847, 23.491], [5.193, 2.844, 18.432], [7.732, 9.344, 18.559], [2.387, 6.985, 16.677], [3.694, 1.993, 23.917], [0.195, 3.433, 22.391], [9.184, 2.17, 19.692], [4.151, 6.041, 17.081], [1.942, 4.844, 21.909], [10.328, 7.328, 16.239], [3.696, 8.682, 22.388], [1.945, 2.318, 22.1], [5.444, 7.57, 22.106], [1.942, 10.093, 21.904], [1.814, 0.428, 16.68], [6.85, 4.01, 18.218], [0.192, 10.052, 23.857], [0.195, 7.245, 23.917], [8.452, 0.809, 18.256], [3.919, 0.159, 16.867], [0.195, 8.682, 22.387], [2.14, 1.954, 18.024], [7.194, 3.438, 22.394], [4.118, 9.488, 18.613], [7.196, 7.246, 23.92], [3.695, 3.433, 22.391], [0.445, 3.403, 20.24], [8.602, 1.89, 16.45], [0.196, 1.993, 23.916], [8.943, 6.099, 23.494], [5.446, 2.32, 22.105], [7.736, 8.445, 16.765], [5.454, 6.918, 19.977], [5.445, 6.098, 23.495], [8.944, 2.321, 22.103], [0.193, 4.803, 23.862], [5.104, 7.734, 18.066], [1.93, 1.618, 20.01], [8.783, 3.393, 18.098], [1.944, 7.567, 22.102], [0.232, 7.38, 13.388], [7.194, 8.687, 22.391], [1.322, 7.134, 15.053], [8.56, 5.434, 14.779], [9.263, 9.159, 15.178], [1.298, 4.481, 17.906], [1.788, 8.932, 14.815], [3.618, 0.529, 19.924], [0.206, 2.107, 16.424], [4.61, 2.19, 16.503], [8.598, 1.16, 13.145], [9.512, 8.726, 19.085], [1.592, 3.453, 16.391], [7.118, 6.765, 15.574], [9.918, 6.54, 11.634], [2.144, 0.791, 12.221], [1.335, 9.439, 12.758], [0.081, 9.9, 16.69], [9.089, 2.854, 14.453], [10.023, 10.158, 13.342], [2.592, 1.978, 15.472], [3.502, 4.178, 16.415], [2.713, 6.158, 14.065], [3.904, 8.339, 20.303]]}, "structure_after_r2SCAN": {"cell_angstrom": [10.5, 10.5, 29.0], "elements": "O Si O O O O O O O O O O O Si Si Si O O Si Si O O O O Si Si O Si Si O Si O Si O O O O Si O Si Si O O O Si O O O O O Si O O O O O O O Si O Si O Si O O Si Si Si Si O O O Hf O O Hf Hf O O O O O O O O O O O O Hf O O O Hf O Hf O O O O O O Hf O Hf O O Hf Hf Hf O O Hf O O O Hf Hf O O O O Hf O Hf Hf O Hf O Hf O Hf O O Hf Hf O O O Hf O O O Hf Ta O Yb O O O O Yb Yb O Ta Yb Yb O Yb O O O O O O O", "tags": "0110011100010000110011011111000110010011100000101001011000011110001100111112112222211121222111121121222111221121222211221121212211222112221112121111111111111111111111", "positions_angstrom": [[9.02, 7.674, 5.962], [7.387, 8.163, 12.156], [3.654, 7.887, 10.182], [6.569, 7.898, 8.572], [5.704, 0.952, 7.613], [3.66, 8.307, 12.786], [7.58, 6.364, 11.903], [2.629, 1.617, 9.717], [7.184, 9.766, 6.024], [5.627, 4.313, 5.396], [6.888, 3.154, 7.28], [9.341, 2.2, 11.323], [9.786, 10.264, 5.921], [10.114, 6.482, 6.3], [3.222, 9.884, 6.242], [6.782, 3.162, 5.652], [7.613, 8.028, 13.744], [0.418, 4.656, 14.928], [4.653, 4.762, 6.661], [9.652, 3.538, 5.936], [5.599, 5.852, 10.171], [1.06, 7.356, 10.686], [3.261, 10.345, 7.794], [5.676, 2.693, 9.656], [6.126, 5.642, 11.69], [2.123, 7.901, 9.626], [1.776, 9.522, 9.686], [9.439, 4.404, 14.185], [9.175, 4.836, 8.558], [6.327, 1.685, 5.162], [5.993, 0.391, 6.09], [6.952, 10.27, 9.713], [4.411, 8.61, 11.381], [0.166, 2.249, 5.795], [3.303, 5.57, 6.237], [9.9, 4.562, 12.526], [5.41, 5.811, 7.627], [2.508, 6.942, 6.654], [4.7, 10.195, 11.143], [5.474, 2.824, 11.251], [7.702, 8.901, 9.259], [2.224, 7.022, 8.246], [3.272, 8.268, 6.162], [9.987, 6.098, 7.892], [8.67, 9.215, 6.452], [1.891, 0.118, 5.62], [8.406, 8.254, 10.641], [4.352, 3.371, 7.498], [6.376, 1.568, 11.791], [10.084, 5.055, 5.49], [0.534, 0.724, 6.324], [9.866, 4.555, 10.03], [1.067, 7.062, 5.942], [6.307, 4.044, 11.857], [7.278, 9.886, 12.212], [8.748, 9.251, 8.074], [8.274, 3.358, 5.08], [9.363, 3.619, 7.52], [5.638, 2.512, 8.086], [3.93, 2.715, 11.677], [6.28, 0.085, 11.148], [4.971, 5.992, 12.744], [10.244, 3.474, 11.294], [4.597, 10.316, 5.522], [0.81, 0.624, 7.954], [6.348, 6.304, 8.827], [2.469, 2.027, 11.316], [3.967, 6.879, 13.653], [2.168, 0.381, 8.843], [7.698, 5.417, 8.822], [5.902, 8.03, 11.462], [1.345, 3.226, 11.314], [1.72, 5.045, 19.444], [5.756, 0.023, 18.675], [6.48, 5.491, 19.186], [1.671, 0.927, 23.168], [0.35, 8.182, 17.889], [5.896, 5.275, 16.617], [3.42, 7.326, 23.599], [3.42, 10.133, 23.54], [6.918, 10.135, 23.548], [6.922, 2.076, 23.598], [3.42, 4.884, 23.545], [0.869, 6.741, 19.144], [6.953, 2.702, 19.916], [4.729, 7.076, 15.052], [8.66, 4.93, 21.592], [1.927, 9.442, 17.963], [8.669, 7.652, 21.784], [8.669, 0.93, 23.17], [5.169, 10.178, 21.586], [6.715, 8.328, 19.904], [3.114, 3.248, 20.043], [5.125, 1.594, 19.738], [3.582, 5.695, 18.83], [1.67, 6.178, 23.172], [8.033, 0.432, 14.981], [-0.075, 0.911, 19.654], [8.659, 10.179, 21.586], [6.555, 2.602, 16.194], [6.918, 4.886, 23.553], [5.169, 4.93, 21.591], [5.171, 0.928, 23.171], [4.951, 2.787, 18.196], [7.602, 9.353, 18.379], [2.224, 6.911, 16.46], [3.42, 2.074, 23.598], [-0.079, 3.514, 22.072], [8.978, 2.212, 19.456], [3.979, 5.973, 16.875], [1.668, 4.926, 21.589], [10.14, 7.316, 16.105], [3.422, 8.764, 22.069], [1.671, 2.399, 21.78], [5.17, 7.651, 21.786], [1.668, 10.174, 21.585], [1.652, 0.346, 16.399], [6.615, 3.952, 17.996], [-0.082, 10.134, 23.537], [-0.079, 7.326, 23.598], [8.252, 0.813, 18.047], [3.75, 0.112, 16.6], [-0.079, 8.763, 22.068], [1.957, 1.916, 17.717], [6.92, 3.519, 22.075], [3.945, 9.467, 18.337], [6.922, 7.328, 23.6], [3.421, 3.515, 22.072], [0.161, 3.443, 19.955], [8.41, 1.871, 16.264], [-0.078, 2.075, 23.597], [8.669, 6.18, 23.175], [5.172, 2.402, 21.786], [7.617, 8.444, 16.624], [5.23, 6.906, 19.728], [5.171, 6.179, 23.176], [8.67, 2.403, 21.784], [-0.081, 4.884, 23.543], [4.908, 7.7, 17.809], [1.721, 1.649, 19.724], [8.562, 3.391, 17.844], [1.67, 7.648, 21.782], [0.007, 7.391, 13.257], [6.92, 8.768, 22.072], [1.116, 7.029, 14.92], [8.366, 5.469, 14.638], [9.149, 9.13, 15.012], [1.128, 4.429, 17.668], [1.583, 8.88, 14.683], [3.411, 0.583, 19.606], [-0.003, 2.078, 16.142], [4.409, 2.15, 16.246], [8.512, 1.167, 13.014], [9.367, 8.753, 18.968], [1.42, 3.374, 16.175], [6.922, 6.78, 15.484], [9.832, 6.523, 11.524], [2.081, 0.738, 12.146], [1.22, 9.378, 12.629], [-0.105, 9.897, 16.537], [8.879, 2.895, 14.291], [9.931, 10.152, 13.189], [2.406, 1.909, 15.203], [3.324, 4.135, 16.151], [2.533, 6.197, 13.792], [3.676, 8.366, 20.009]]}, "run_times": ["melt and quench of 2 cells with the learned potential PET-MAD, 64 runs (166 atoms): 2,061 to 5,567 s each on 4 vCPUs (AMD EPYC, Intel Xeon).", "r²SCAN relaxation in VASP, 128 runs (166 atoms): 935 to 7,889 s each on 16 vCPUs (AMD EPYC, Intel Xeon).", "HSE06 single point in VASP, 4 runs (166 atoms): 1,552 to 1,945 s each on 16 vCPUs (AMD EPYC)."]}